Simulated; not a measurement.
{"material": "P6₃/mmc Zr₂InN(0001) on Im-3m Nb(110)", "family": "joints between two conductors", "design": {"substrate": "Nb", "film": "Zr2InN", "fit": 1}, "method": "One abrupt interface between two stoichiometric slabs in vacuum, at 0 K, with the film strained to the substrate. Indices are on the axes of each space group's standard setting. Each crystal was relaxed beforehand in r²SCAN+rVV10 in VASP. The learned potential PET-MAD ranked its faces and endings, and with D3 chose the arrangement, and but for magnetic metals and some other magnets set the film's thinning and inner displacements and each slab's far face, which DFT holds as they are. r²SCAN+rVV10 in our DFT code (PAW, 480 eV, dipole correction) relaxed up to 6 Å on each side of the interface, and the same atoms of each slab alone, for up to three pairs of endings. The values are those of the pair with the highest work of separation less the cost of its two cuts, which is the potential's less what the bare slabs gain in DFT.", "check_against_measurements": {"summary": "The works were compared with published values for 30 pairs. The 6 pairs of solid elements, whose values rest on estimated surface energies, were 0.27 J/m² off (root mean square), but the 24 of a metal on a carbide, nitride or boride, mostly measured as liquid drops and then raised by 28% (the median by which the solid metals' calculated surface energies exceed their liquids' measured surface tensions), were 1.3 J/m² too high on average, and their differences hardly beat predicting none (1.15 against 1.26 J/m²). The work functions of 41 faces, nearly all of elements, were 0.31 eV off, and 0.11 eV too low on average. Works between other compounds, and the distance, are unchecked. About a fifth of the library was added after this comparison: most of its magnets, ordered alloys and semimetals, every crystal of over 24 atoms, and those with Pr, Nd or a noble gas.", "properties": {"work of separation": {"bar": "missed, with an error in a change of 1.18 J/m², against a bar of 0.45 and 1.44 for predicting no change", "least_change_taken_as_resolved": "1.45 J/m²"}, "contact potential": {"bar": "missed, with an error in a change of 0.41 eV, against a bar of 0.30 and 0.82 for predicting no change", "least_change_taken_as_resolved": "0.45 eV"}}}, "warnings": ["Nothing tests how far the two crystals would react in time, or whether this interface could be grown. Other faces, endings or oxygen contents can give very different values."], "substrate": {"formula": "Nb", "space_group": "Im-3m", "lattice_lengths_A": [3.294, 3.294, 3.294], "face": "(110)", "cells_in_the_ending": 1, "outer_planes_before_relaxing": "Nb, Nb at 2.3 Å", "bare_work_function_eV": 4.7}, "film": {"formula": "Zr2InN", "space_group": "P6_3/mmc", "lattice_lengths_A": [3.285, 3.285, 14.876], "face": "(0001)", "cells_in_the_ending": 1, "outer_planes_before_relaxing": "Zr, N at 1.3 Å, Zr at 2.5 Å", "on_the_relaxed_bare_face": "each element's outermost atom lies at a depth of 0.0 Å for Zr, 1.3 Å for N and 5.0 Å for In", "note": "The lattice lengths are the unstrained crystal's, and the bare levels the strained film's.", "bare_work_function_eV": 4.55}, "fit": "5 cells of Zr₂InN(0001) on 6 of Nb(110), with [1-100] along [1-1-1], in 46.0 Å² and 70 atoms; the film is strained by +0.3% and −1.8% in the plane and +0.5% along its normal", "values": {"work_of_separation_J_per_m2": 4.25, "shortest_distance_across_A": 2.79, "contact_potential_eV": -0.15}, "standard_errors": {}, "definitions": {"work_of_separation_J_per_m2": "The energy to part the interface into two relaxed slabs, with the film still strained.", "shortest_distance_across_A": "The shortest distance between an atom of the substrate and one of the film.", "contact_potential_eV": "The film's work function less the substrate's, on the bare faces that join."}, "search": ["the learned potential PET-MAD, with D3's dispersion, relaxed 32 placings of 2 pairs of endings, and has a work of separation of 4.09 J/m² for this one", "Zr₂InN ends, before relaxing and in one cell of its face, in Zr, N at 1.3 Å, Zr at 2.5 Å"], "other_endings": ["in the same DFT with Zr₂InN ending in In, Zr at 2.5 Å, which ranks 1.15 J/m² behind: contact potential −0.64 eV and work of separation 3.11 J/m², with a bare work function of 4.06 eV for Zr₂InN and In–Nb nearest across (its joined cell's furthest atom, of In, moved 0.46 Å)"], "bonding": "shortest distance across 2.79 Å (Zr–Nb, the film's atom first); contacts within 1.17 times their covalent radii and 0.7 Å of both atoms' shortest: Zr–Nb 26.1 per nm² at 2.79–3.46 Å", "structure": {"cell_A": [[5.706, 0.0, 0.0], [-2.853, 8.069, 0.0], [0.0, 0.0, 38.4]], "symbols": "Nb Nb Nb Nb Nb Nb Nb Nb Nb Nb Nb Nb Nb Nb Nb Nb Nb Nb Nb Nb Nb Nb Nb Nb Nb Nb Nb Nb Nb Nb In Zr N Zr In Zr N Zr In Zr N Zr In Zr N Zr In Zr N Zr In Zr N Zr In Zr N Zr In Zr N Zr In Zr N Zr In Zr N Zr", "substrate_atoms": 30, "positions_from_the_learned_potential_A": [[2.85, 8.07, 7.07], [0.95, 1.34, 9.29], [0.0, 0.0, 11.64], [0.97, 1.37, 13.99], [-2.65, 8.04, 16.33], [4.75, 2.69, 7.07], [-0.0, 4.03, 9.29], [4.75, 2.69, 11.64], [-0.02, 4.07, 13.98], [4.62, 2.79, 16.28], [3.8, 5.38, 7.07], [-0.95, 6.72, 9.29], [-1.9, 5.38, 11.64], [-0.92, 6.74, 13.96], [3.79, 5.4, 16.33], [-0.0, 8.07, 7.07], [3.8, 1.34, 9.29], [2.85, 0.0, 11.64], [3.82, 1.34, 13.97], [3.11, 0.08, 16.22], [1.9, 2.69, 7.07], [2.85, 4.03, 9.29], [1.9, 2.69, 11.64], [2.84, 4.04, 13.95], [1.73, 2.62, 16.23], [0.95, 5.38, 7.07], [1.9, 6.72, 9.29], [0.95, 5.38, 11.64], [1.94, 6.71, 13.98], [0.95, 5.39, 16.28], [-2.42, 7.93, 31.33], [5.17, 1.49, 28.83], [1.36, 7.94, 27.59], [-2.44, 7.95, 26.32], [5.16, 1.49, 23.84], [-2.43, 7.94, 21.38], [1.36, 7.94, 20.14], [5.18, 1.46, 18.86], [0.43, 3.09, 31.33], [-0.54, 4.72, 28.83], [4.22, 3.1, 27.59], [0.41, 3.1, 26.32], [-0.55, 4.72, 23.84], [0.44, 3.08, 21.38], [4.25, 3.09, 20.17], [-0.5, 4.68, 18.87], [3.28, 1.47, 31.33], [2.31, 3.1, 28.83], [1.36, 1.49, 27.59], [3.26, 1.49, 26.32], [2.3, 3.1, 23.84], [3.28, 1.48, 21.38], [1.38, 1.49, 20.12], [2.38, 3.14, 18.89], [0.43, 6.32, 31.33], [-0.54, 7.94, 28.83], [-1.49, 6.33, 27.59], [0.41, 6.33, 26.32], [-0.55, 7.94, 23.84], [0.43, 6.32, 21.38], [-1.48, 6.3, 20.15], [-0.59, 7.9, 18.88], [3.28, 4.7, 31.33], [2.31, 6.33, 28.83], [1.36, 4.72, 27.59], [3.26, 4.72, 26.32], [2.3, 6.33, 23.84], [3.28, 4.72, 21.39], [1.39, 4.72, 20.17], [2.3, 6.35, 18.85]], "relaxed_positions_A": [[2.85, 8.07, 7.07], [0.95, 1.34, 9.29], [0.0, 0.0, 11.64], [0.95, 1.36, 13.96], [-2.71, 8.04, 16.3], [4.75, 2.69, 7.07], [-0.0, 4.03, 9.29], [4.75, 2.69, 11.64], [-0.02, 4.08, 13.94], [4.64, 2.78, 16.29], [3.8, 5.38, 7.07], [-0.95, 6.72, 9.29], [-1.9, 5.38, 11.64], [-0.93, 6.75, 13.93], [3.78, 5.4, 16.33], [-0.0, 8.07, 7.07], [3.8, 1.34, 9.29], [2.85, 0.0, 11.64], [3.82, 1.35, 13.96], [3.03, 0.06, 16.2], [1.9, 2.69, 7.07], [2.85, 4.03, 9.29], [1.9, 2.69, 11.64], [2.84, 4.03, 13.93], [1.76, 2.65, 16.2], [0.95, 5.38, 7.07], [1.9, 6.72, 9.29], [0.95, 5.38, 11.64], [1.93, 6.7, 13.95], [0.94, 5.4, 16.28], [-2.41, 7.9, 31.38], [5.18, 1.46, 28.87], [1.38, 7.92, 27.64], [-2.43, 7.92, 26.36], [5.17, 1.46, 23.88], [-2.43, 7.93, 21.4], [1.35, 7.92, 20.16], [5.2, 1.44, 18.9], [0.44, 3.06, 31.38], [-0.53, 4.69, 28.87], [4.23, 3.08, 27.64], [0.42, 3.08, 26.36], [-0.54, 4.69, 23.88], [0.44, 3.07, 21.4], [4.25, 3.06, 20.18], [-0.49, 4.66, 18.89], [3.3, 1.45, 31.38], [2.33, 3.08, 28.87], [1.38, 1.46, 27.64], [3.28, 1.46, 26.36], [2.32, 3.08, 23.88], [3.27, 1.46, 21.4], [1.39, 1.47, 20.14], [2.38, 3.12, 18.88], [0.44, 6.29, 31.38], [-0.53, 7.92, 28.87], [-1.48, 6.3, 27.64], [0.42, 6.3, 26.36], [-0.54, 7.92, 23.88], [0.43, 6.31, 21.41], [-1.48, 6.28, 20.17], [-0.58, 7.87, 18.88], [3.3, 4.68, 31.38], [2.33, 6.3, 28.87], [1.38, 4.69, 27.64], [3.28, 4.69, 26.36], [2.32, 6.3, 23.88], [3.28, 4.69, 21.4], [1.39, 4.7, 20.18], [2.31, 6.33, 18.87]], "largest_force_eV_per_A": 0.051}, "run_times": ["structure search with the learned potential PET-MAD and D3 (70 atoms): 93 s on 16 vCPUs (AMD EPYC).", "r²SCAN+rVV10 relaxation of a slab in our DFT code, 5 runs (30 to 70 atoms): 25 to 180 s each on 16 vCPUs (AMD EPYC, Intel Xeon).", "r²SCAN+rVV10 single point of a slab in our DFT code, 5 runs (30 to 70 atoms): 9 to 95 s each on 16 vCPUs (AMD EPYC, Intel Xeon)."]}